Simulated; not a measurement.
{"formula": "GdCuAl", "space_group": "P-62m", "property": "relaxed structure and formation energy", "method": {"name": "r²SCAN", "program": "dft", "known_error": "On alloys and other crystals with few anions or none in our tests, it missed measured formation enthalpies by 0.05 eV per atom and volumes by 1.5% on average. Its competing phases and elements may have used one too. Put on one zero, their energies agreed within 0.13 meV per atom in nine of ten, but about one magnetic run in fifty ended in another state."}, "notes": ["A learned potential took the relaxation's first steps, and DFT finished it. No distortion of lower symmetry was looked for, except any that an order of spins or orbitals brings, so the crystal may be unstable against one.", "The hull is built from a list of measured and predicted phases of these elements, in the same method. Most of those were relaxed by a learned potential and then loosely by DFT, which in a few left the potential's cell as it was.", "In our tests the cohesive energies of 22 transition metals missed by 0.4 eV per atom on average, and a compound carries its elements' errors in proportion.", "The states at the Fermi level are averaged over about 0.1 eV.", "A label such as Cu1 counts that element's sites, in the structure's order.", "The formation energy is relative to ferromagnetic hcp Gd, fcc Cu and fcc Al.", "r²SCAN can choose the wrong magnetic order in a metal."], "structure": {"cell": {"a": 6.957, "c": 4.143}, "sites": [["Gd", "3f", 0.4156, 0, 0], ["Cu", "1a", 0, 0, 0], ["Cu", "2d", "1/3", "2/3", 0.5], ["Al", "3g", 0.766, 0, 0.5]], "relaxed_in": "r²SCAN", "before_relaxation": {"source": "a calculated one from the Materials Project", "space_group": "P-62m", "cell": {"a": 7.068, "c": 4.025}, "sites": [["Gd", "3f", 0.4163, 0, 0], ["Cu", "1a", 0, 0, 0], ["Cu", "2d", "1/3", "2/3", 0.5], ["Al", "3g", 0.7691, 0, 0.5]]}}, "values": {"formation_energy_eV_per_atom": -0.441, "energy_above_hull_meV_per_atom": 0, "cohesive_energy_eV_per_atom": 4.28, "band_gap_eV": 0.0, "states_at_fermi_level_per_eV_per_atom": 0.51, "unenhanced_sommerfeld_coefficient_mJ_per_K2_per_mol_of_atoms": 1.2, "density_g_per_cm3": 7.11, "volume_Å3_per_atom": 19.29, "magnetic_order": "ferromagnetic", "kind_of_order_is_decided_in_this_method": true, "net_moment_μB_per_formula_unit": 7.69, "dimensions_of_bonding": 3, "is_polar": false, "nearest_neighbours_Å": {"Cu–Al": 2.63, "Gd–Cu": 2.89}, "neighbours": {"Gd": "5 Cu (1 at 2.89 and 4 at 2.94 Å), 6 Al (2 at 3.20 and 4 at 3.25 Å) and 4 Gd at 3.62 Å", "Cu1": "6 Al at 2.63 Å and 3 Gd at 2.89 Å", "Cu2": "3 Al at 2.73 Å and 6 Gd at 2.94 Å", "Al": "4 Cu (2 at 2.63 and 2 at 2.73 Å), 2 Al at 2.82 Å and 6 Gd (2 at 3.20 and 4 at 3.25 Å)"}, "lowest_mixture_of_other_formulas": [{"formula": "Gd2Cu2Al", "space_group": "Immm", "share_of_atoms": 0.588, "formation_energy_eV_per_atom": -0.341, "structure_is_from": "Alexandria"}, {"formula": "Gd2Cu5Al5", "space_group": "Pmmm", "share_of_atoms": 0.235, "formation_energy_eV_per_atom": -0.46, "structure_is_by_analogy": true}, {"formula": "GdAl2", "space_group": "Fd-3m", "share_of_atoms": 0.176, "formation_energy_eV_per_atom": -0.568, "structure_is_from": "the Materials Project"}], "energy_above_that_mixture_meV_per_atom": -33}, "measured": ["Measured: saturation moment per atom 2.33 μB (Fe2P type, printed per rare-earth atom)."], "notes_on_the_results": {"notes": ["Learned potentials relaxed some other structures of this formula and put them higher, and DFT didn't calculate them, so one may still be lower. The nearest is in space group Imma, and is estimated to lie about 45 meV per atom higher.", "The relaxed crystal is itself among the listed phases, one from the Materials Project, and the Materials Project or the COD lists a sample in its space group."]}, "run_times": {"relaxation_and_ground_state": ["r²SCAN single point, 10 runs (spin-polarised): from 21 s (9 atoms, 225 k-points, light settings) to 56 s (9 atoms, 576 k-points) on 4 vCPUs (AMD EPYC), summing to 5.5 min.", "r²SCAN single point, 9 runs (spin-polarised): from 25 s (18 atoms, 5×5×5 k-mesh, light settings) to 86 s (36 atoms, 144 k-points) on 16 vCPUs (AMD EPYC), summing to 7.0 min.", "r²SCAN relaxation, 5 runs (spin-polarised): from 17 s (9 atoms, 243 k-points, 5 steps) to 2.3 min (36 atoms, 81 k-points, 5 steps) on 16 vCPUs (AMD EPYC), summing to 6.2 min.", "r²SCAN single point with band energies (9 atoms, 576 k-points, bands at 134 k-points, spin-polarised): 32 s on 16 vCPUs (AMD EPYC).", "Together these used 4.0 vCPU-hours."]}}